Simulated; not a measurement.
{"formula": "YScO3", "space_group": "Imma", "property": "band gap under pressure", "method": {"name": "r²SCAN, from cells of slightly less and more volume with the shape and atoms relaxed, at 0 K", "program": "dft", "known_error": "In our tests of r²SCAN on nine mostly stiff crystals without moments, the gap's dE/d ln V was on average 1.0 eV from the measured one and its dE/dP 7 meV per GPa, though a soft crystal's error per GPa can be many times that."}, "notes": ["The remaining notes are on the crystal's structure and ground state.", "The gap in r²SCAN is typically 20 to 30% too narrow, by our tests."], "caution": "The crystal's structure or ground state is in some doubt; see the notes after the results.", "values": {"gap_slope_with_pressure_meV_per_GPa": 25.2, "gap_slope_with_log_volume_eV": -4.11, "least_direct_gap_slope_with_log_volume_eV": -4.11, "hydrostatic_bulk_modulus_GPa": 163}, "structure": {"cell": {"a": 5.605, "b": 8.101, "c": 5.509}, "sites": [["Y", "4e", 0, 0.25, 0.4657], ["Sc", "4a", 0, 0, 0], ["O", "4e", 0, 0.25, 0.8648], ["O", "8g", 0.25, 0.0775, 0.25]], "relaxed_in": "r²SCAN", "starting_structure": "a calculated one from the Alexandria database"}, "ground_state": {"method": "r²SCAN", "program": "dft", "energy_above_hull_meV_per_atom": 83, "band_gap_eV": 4.2, "magnetic_order": "none"}, "notes_on_the_results": {"notes": ["With 2% less and more volume (steps of 0.02 in ln V), and the shape and atoms relaxed, the pressure changes by +3.39 and −3.12 GPa, which is a bulk modulus of 163 GPa. Each 1% of volume changes a by 0.38%, b by 0.47% and c by 0.15%.", "The r²SCAN gap changes by +80 meV when squeezed and by −84 meV when stretched, so dE/d ln V is −4.11 eV and dE/dP is 25.2 meV per GPa.", "The gap stays direct, so the least direct gap has nearly the same slope.", "The remaining notes are on the crystal's structure and ground state.", "Another structure of this formula, one from the Materials Project in space group Pnma, lies 67 meV per atom below the crystal."]}, "run_times": {"this_property": ["r²SCAN relaxation in a fixed cell, 6 runs (10 atoms, 300 k-points): from 7 s to 12 s (both of those: 2 steps) on 16 vCPUs (AMD EPYC), summing to 59 s.", "r²SCAN single point with band energies, 3 runs (10 atoms, 72 k-points, bands at 45 k-points): 8 to 9 s each on 4 vCPUs (AMD EPYC), summing to 25 s.", "Together these used 17 vCPU-minutes."]}}